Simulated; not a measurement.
{"formula": "SrMg2Pd", "space_group": "Cmcm", "property": "shifts of the vibrations at Γ with pressure", "method": {"name": "harmonic modes at Γ, from force constants by perturbation theory in r²SCAN, in cells with 2% less and more volume, with the shape and atoms relaxed", "program": "The DFT code, with our own scripts for the modes and their slopes", "known_error": "In our only test on a metal, Sb, the slope was nearly twice the measured one, while in 14 insulators without moments, half of 62 measured slopes, all under 10 cm⁻¹ per GPa, were met within 0.4."}, "notes": ["A Grüneisen parameter is −d ln ν/d ln V, and a slope is that times the frequency over the bulk modulus, both at zero pressure and 0 K.", "In our tests, two codes' Grüneisen parameters differed by up to 0.15 for lines above 170 cm⁻¹, and mostly by up to 0.4 for those from 90 to 150, and none under 90 was compared. For a line near 90 cm⁻¹ that pressure softens fast, they were −5.9 and −4.4.", "In our tests on 20 non-magnetic metals in r²SCAN, 1.5 times the k-points along each axis changed the highest line's Grüneisen parameter by 3% or less in 18, and by 10 and 14% in the other two.", "The k-points can move a metal's low modes far: in our tests a denser mesh raised one by half in one metal, and made a large imaginary one real in another."], "caution": "Some of these results are doubtful; see the notes after them.", "structure": {"cell": {"a": 4.366, "b": 11.33, "c": 8.205}, "sites": [["Sr", "4c", 0, 0.0529, 0.25], ["Mg", "8f", 0, 0.3333, 0.0606], ["Pd", "4c", 0, 0.7721, 0.25]], "relaxed_in": "r²SCAN", "starting_structure": "a calculated one from the Materials Project"}, "values": {"highest_mode_slope_cm-1_per_GPa": 4.9, "highest_mode_gruneisen_parameter": 0.73, "least_gruneisen_parameter_of_modes_from_50_cm-1": 0.58, "modes": [{"frequency_cm-1": 63, "symmetry": "Ag", "allowed_in": "Raman", "gruneisen_parameter": 0.7, "slope_cm-1_per_GPa": 1.2, "kinetic_energy_and_motion": "Pd 73%, Sr 23%"}, {"frequency_cm-1": 84, "symmetry": "B1u", "allowed_in": "infrared", "gruneisen_parameter": 1.1, "slope_cm-1_per_GPa": 2.5, "kinetic_energy_and_motion": "Sr 56%, Pd 42%"}, {"frequency_cm-1": 84, "symmetry": "B1g", "allowed_in": "Raman", "gruneisen_parameter": 1.8, "slope_cm-1_per_GPa": 4.1, "kinetic_energy_and_motion": "Sr 92%"}, {"frequency_cm-1": 93, "symmetry": "B3g", "allowed_in": "Raman", "gruneisen_parameter": 0.9, "slope_cm-1_per_GPa": 2.3, "kinetic_energy_and_motion": "Sr 92%"}, {"frequency_cm-1": 96, "symmetry": "B1g", "allowed_in": "Raman", "gruneisen_parameter": 0.8, "slope_cm-1_per_GPa": 2.0, "kinetic_energy_and_motion": "Pd 89%"}, {"frequency_cm-1": 98, "symmetry": "B3u", "allowed_in": "infrared", "gruneisen_parameter": 1.7, "slope_cm-1_per_GPa": 4.7, "kinetic_energy_and_motion": "Sr 57%, Pd 42%"}, {"frequency_cm-1": 104, "symmetry": "B3g", "allowed_in": "Raman", "gruneisen_parameter": 0.7, "slope_cm-1_per_GPa": 2.0, "kinetic_energy_and_motion": "Pd 93%"}, {"frequency_cm-1": 106, "symmetry": "B2u", "allowed_in": "infrared", "gruneisen_parameter": 2.5, "slope_cm-1_per_GPa": 7.1, "kinetic_energy_and_motion": "Pd 53%, Sr 43%"}, {"frequency_cm-1": 106, "symmetry": "Ag", "allowed_in": "Raman", "gruneisen_parameter": 2.3, "slope_cm-1_per_GPa": 6.6, "kinetic_energy_and_motion": "Sr 68%, Pd 26%"}, {"frequency_cm-1": 148, "symmetry": "B1u", "allowed_in": "infrared", "gruneisen_parameter": 1.0, "slope_cm-1_per_GPa": 4.1, "kinetic_energy_and_motion": "Mg 97%"}, {"frequency_cm-1": 164, "symmetry": "B3g", "allowed_in": "Raman", "gruneisen_parameter": 1.7, "slope_cm-1_per_GPa": 7.7, "kinetic_energy_and_motion": "Mg 95%"}, {"frequency_cm-1": 173, "symmetry": "B2u", "allowed_in": "infrared", "gruneisen_parameter": 1.1, "slope_cm-1_per_GPa": 5.3, "kinetic_energy_and_motion": "Mg 77%, Sr 20%"}, {"frequency_cm-1": 175, "symmetry": "Au", "allowed_in": "neither Raman nor infrared", "gruneisen_parameter": 1.09, "slope_cm-1_per_GPa": 5.3, "kinetic_energy_and_motion": "Mg 100%"}, {"frequency_cm-1": 189, "symmetry": "Ag", "allowed_in": "Raman", "gruneisen_parameter": 1.26, "slope_cm-1_per_GPa": 6.6, "kinetic_energy_and_motion": "Mg 93%"}, {"frequency_cm-1": 192, "symmetry": "B1u", "allowed_in": "infrared", "gruneisen_parameter": 1.53, "slope_cm-1_per_GPa": 8.1, "kinetic_energy_and_motion": "Mg 81%"}, {"frequency_cm-1": 193, "symmetry": "B3u", "allowed_in": "infrared", "gruneisen_parameter": 1.28, "slope_cm-1_per_GPa": 6.8, "kinetic_energy_and_motion": "Mg 80%"}, {"frequency_cm-1": 214, "symmetry": "B3g", "allowed_in": "Raman", "gruneisen_parameter": 0.88, "slope_cm-1_per_GPa": 5.2, "kinetic_energy_and_motion": "Mg 100%"}, {"frequency_cm-1": 240, "symmetry": "B1g", "allowed_in": "Raman", "gruneisen_parameter": 0.65, "slope_cm-1_per_GPa": 4.3, "kinetic_energy_and_motion": "Mg 97%"}, {"frequency_cm-1": 244, "symmetry": "B2u", "allowed_in": "infrared", "gruneisen_parameter": 0.78, "slope_cm-1_per_GPa": 5.3, "kinetic_energy_and_motion": "Mg 99%"}, {"frequency_cm-1": 244, "symmetry": "B2g", "allowed_in": "Raman", "gruneisen_parameter": 0.58, "slope_cm-1_per_GPa": 3.9, "kinetic_energy_and_motion": "Mg 100%"}, {"frequency_cm-1": 246, "symmetry": "Ag", "allowed_in": "Raman", "gruneisen_parameter": 0.73, "slope_cm-1_per_GPa": 4.9, "kinetic_energy_and_motion": "Mg 98%"}], "bulk_modulus_GPa": 36, "percent_change_of_axes_for_1_percent_of_volume": {"a": 0.2, "b": 0.55, "c": 0.25}}, "ground_state": {"method": "r²SCAN", "program": "dft", "energy_above_hull_meV_per_atom": 0, "magnetic_order": "none"}, "notes_on_the_results": {"notes": ["If it's really a metal, free electrons largely hide the infrared lines.", "A separate calculation of its harmonic spectrum, by frozen waves, found no imaginary mode at its own wavevectors."]}, "run_times": {"this_property": ["r²SCAN relaxation in a fixed cell, 6 runs (8 atoms, 480 k-points): from 7 s (2 steps) to 19 s (4 steps) on 16 vCPUs (AMD EPYC), summing to 79 s.", "r²SCAN DFPT Γ-point phonons with their ground state, 3 runs (8 atoms, 480 k-points): 6.0 to 7.1 min each on 16 vCPUs (AMD EPYC), summing to 20 min.", "Together these used 5.6 vCPU-hours."]}}